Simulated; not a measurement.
{"formula": "HfRu3Ga2", "space_group": "P-3m1", "property": "surface energy and work function", "of": {"face": "(0 0 0 1)", "termination": "half a plane of Ru, with Ga at 0.96 Å beneath it as cut"}, "method": {"name": "r²SCAN on a slab", "program": "dft", "known_error": "In our r²SCAN tests, work functions were 0.2 eV too low on average and up to 0.7 (37 faces of 16 crystals), and five elements' mean surface energies within 21% of measurement; compounds' are untested."}, "notes": ["The surface stress is rough: in our test on one face of a metal, it went from 0.8 to 1.9 N/m with the mesh and the thickness.", "The cut leaves half of one plane on each side, and a face that ends in a whole plane can have very different values.", "The cut breaks 30.1 Ru–Ga (2.60 to 2.70 Å), 18.1 Ru–Ru (3.01 Å) and 6.0 Hf–Ru (2.63 Å) bonds per nm², for the two new faces together.", "The slab is bare and stoichiometric. A learned potential (PET-OMat) chose its cut and starting positions, from which r²SCAN relaxed it. A reconstruction may have been missed, and no other thickness was tried.", "The values leave out spin–orbit coupling."], "values": {"surface_energy_J_per_m2": 2.42, "work_function_eV": 4.83, "tensile_surface_stress_averaged_over_directions_N_per_m": 2.3, "outer_atoms_move_out_from_slab_middle_A": {"Ru": -0.24}}, "structure": {"cell": {"a": 4.377, "c": 5.269}, "sites": [["Hf", "1a", 0, 0, 0], ["Ru", "1b", 0, 0, 0.5], ["Ru", "2d", "1/3", "2/3", 0.1894], ["Ga", "2d", "1/3", "2/3", 0.6825]], "relaxed_in": "r²SCAN", "starting_structure": "a calculated one from the Alexandria database", "slab": {"atoms": 36, "thickness_A": 15.8, "surface_cell": {"a": 4.38, "b": 7.58, "gamma": 90.0}}}, "ground_state": {"method": "r²SCAN", "program": "dft", "energy_above_hull_meV_per_atom": 0, "magnetic_order": "none"}, "notes_on_the_results": {"notes": ["Another cut of this face gives 2.57 J/m², as the mean of its two sides."]}, "run_times": {"this_property": ["The learned potential PET-OMat, first guess at the structure, which DFT may not use (6 atoms): 8 s on 4 vCPUs (Intel Xeon).", "The learned potential PET-OMat, screening and relaxations of candidate slabs, 3 runs (at most 112 atoms): from 26 s (1 face) to 2.9 min (14 faces) on 16 vCPUs (AMD EPYC), summing to 3.8 min.", "r²SCAN relaxation in a fixed cell, 4 runs (cell with vacuum): from 24 s (18 atoms, 81 k-points, 6 steps) to 1.9 min (48 atoms, 35 k-points, 6 steps) on 16 vCPUs, summing to 3.5 min.", "r²SCAN relaxation in a fixed cell (36 atoms, 45 k-points, cell with vacuum, 8 steps): 5 s on one H100 GPU.", "r²SCAN single point, 6 runs: from 38 s (6 atoms, 13×13×13 k-mesh) to 3.2 min (24 atoms, 143 k-points, cell with vacuum) on 4 vCPUs, summing to 12 min.", "r²SCAN single point, 4 runs: from 19 s (18 atoms, 169 k-points, cell with vacuum) to 3.0 min (48 atoms, 77 k-points, cell with vacuum) on 16 vCPUs, summing to 5.1 min.", "Together these used 4.1 vCPU-hours and 5 s of an H100.", "These runs were for 5 cuts of its faces together."]}}